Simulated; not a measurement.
{"formula": "Ba3Ag2Sn2", "space_group": "C2/m", "property": "band gap", "method": {"name": "HSE06, without phonons or spin–orbit coupling", "program": "dft", "known_error": "In our tests HSE06 closed several narrow gaps, of up to 0.3 eV, and an optical one of 0.75 eV. A zero can also be false where the real crystal has a lower symmetry."}, "values": {"band_gap_eV": 0.0, "band_gap_with_spin_orbit_eV": null}, "structure": {"cell": {"a": 12.571, "b": 5.027, "c": 8.403, "beta": 109.67}, "sites": [["Ba", "2a", 0, 0, 0], ["Ba", "4i", 0.1783, 0, 0.6437], ["Ag", "4i", 0.3091, 0, 0.0703], ["Sn", "4i", 0.4729, 0, 0.6574]], "relaxed_in": "r²SCAN", "starting_structure": "a calculated one from the Alexandria database"}, "ground_state": {"method": "r²SCAN", "program": "dft", "energy_above_hull_meV_per_atom": 52, "band_gap_eV": 0.0, "band_gap_with_spin_orbit_eV": 0.0, "magnetic_order": "none"}, "notes_on_the_results": {"notes": ["HSE06 with spin–orbit coupling wasn't run, since so plain a metal would have no gap with it either."]}, "run_times": {"this_property": ["HSE06 single point with band energies (7 atoms, 72 k-points, bands at 11 k-points): 24 s on 16 vCPUs (Intel Xeon)."]}}